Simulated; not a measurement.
{"formula": "ScMg4Pt15", "space_group": "P4/mmm", "property": "relaxed structure and formation energy", "method": {"name": "r²SCAN", "program": "our DFT code", "known_error": "On alloys and other crystals with few anions or none in our tests, it missed measured formation enthalpies by 0.05 eV per atom and volumes by 1.5% on average. Its competing phases and elements may have used any of our builds. Put on one zero, their energies agreed within 0.13 meV per atom in nine of ten, but about one magnetic run in fifty ended in another state."}, "notes": ["A learned potential took the relaxation's first steps, and DFT finished it. No distortion of lower symmetry was looked for, except any that an order of spins or orbitals brings, so the crystal may be unstable against one.", "The values with spin–orbit coupling rest on a further run, with no atom moved. All the others leave it out. In our tests on six compounds, our DFT code and VASP differed by 0.01 eV per atom on average in the coupling's effect on the formation energy.", "The hull is built from a list of measured and predicted phases of these elements, in the same method. Most of those were relaxed by a learned potential and then loosely by DFT, which in a few left the potential's cell as it was.", "In our tests the cohesive energies of 22 transition metals missed by 0.4 eV per atom on average, and a compound carries its elements' errors in proportion.", "The states at the Fermi level are averaged over about 0.1 eV.", "A label such as Mg1 counts that element's sites, in the structure's order.", "The formation energy is relative to hcp Sc (ferromagnetic in r²SCAN, unlike the real metal; the moments lower that metal by about 40 meV per Sc atom), hcp Mg and fcc Pt.", "Our list of phases has no other structure of this formula, so none was compared."], "structure": {"cell": {"a": 3.939, "c": 19.68}, "sites": [["Sc", "1a", 0, 0, 0], ["Mg", "2g", 0, 0, 0.202], ["Mg", "2g", 0, 0, 0.4002], ["Pt", "1c", 0.5, 0.5, 0], ["Pt", "2e", 0, 0.5, 0.5], ["Pt", "2h", 0.5, 0.5, 0.2013], ["Pt", "2h", 0.5, 0.5, 0.4006], ["Pt", "4i", 0, 0.5, 0.1017], ["Pt", "4i", 0, 0.5, 0.3009]], "relaxed_in": "r²SCAN", "before_relaxation": {"source": "a guess, made by putting other elements into another crystal's structure, and relaxing or resizing it with learned potentials", "space_group": "P4/mmm", "cell": {"a": 3.941, "c": 19.694}, "sites": [["Sc", "1a", 0, 0, 0], ["Mg", "2g", 0, 0, 0.2024], ["Mg", "2g", 0, 0, 0.4007], ["Pt", "1c", 0.5, 0.5, 0], ["Pt", "2e", 0, 0.5, 0.5], ["Pt", "2h", 0.5, 0.5, 0.2016], ["Pt", "2h", 0.5, 0.5, 0.4006], ["Pt", "4i", 0, 0.5, 0.102], ["Pt", "4i", 0, 0.5, 0.3011]]}}, "values": {"formation_energy_eV_per_atom": -0.724, "energy_above_hull_meV_per_atom": 2, "cohesive_energy_eV_per_atom": 5.53, "band_gap_eV": 0.0, "states_at_fermi_level_per_eV_per_atom": 0.87, "unenhanced_sommerfeld_coefficient_mJ_per_K2_per_mol_of_atoms": 2.05, "density_g_per_cm3": 16.69, "volume_Å3_per_atom": 15.27, "magnetic_order": "none", "formation_energy_with_spin_orbit_eV_per_atom": -0.694, "band_gap_with_spin_orbit_eV": 0.0, "states_at_fermi_level_with_spin_orbit_per_eV_per_atom": 0.89, "dimensions_of_bonding": 3, "is_polar": false, "nearest_neighbours_Å": {"Mg–Pt": 2.77, "Pt–Pt": 2.78, "Sc–Pt": 2.79}, "neighbours": {"Sc": "12 Pt (4 at 2.79 and 8 at 2.81 Å) [cuboctahedron]", "Mg1 and Mg2": "12 Pt at 2.77 to 2.79 Å [cuboctahedron]", "Pt1": "4 Sc at 2.79 Å and 8 Pt at 2.81 Å [cuboctahedron]", "Pt2, Pt3, Pt4 and Pt6": "8 Pt at 2.78 to 2.79 Å and 4 Mg at 2.77 to 2.79 Å [cuboctahedron]", "Pt5": "8 Pt (2 at 2.78, 4 at 2.79 and 2 at 2.81 Å), 2 Mg at 2.79 Å and 2 Sc at 2.81 Å [cuboctahedron]"}, "shortest_distances_of_other_pairs_Å": {"Mg–Mg": 3.9, "Sc–Sc": 3.94, "Sc–Mg": 3.98}, "lowest_mixture_of_other_formulas": [{"formula": "MgPt3", "space_group": "Pm-3m", "share_of_atoms": 0.6, "formation_energy_eV_per_atom": -0.625, "structure_is_from": "the Materials Project"}, {"formula": "ScMgPt6", "space_group": "P4/mmm", "share_of_atoms": 0.4, "formation_energy_eV_per_atom": -0.877, "structure_is_from": "Alexandria"}], "energy_above_that_mixture_meV_per_atom": 2}, "notes_on_the_results": {"notes": ["The relaxed crystal is itself among the listed phases, one built by analogy with a form of ScMg₄Pd₁₅.", "No lower state came from starting with parallel or opposed spins."]}, "run_times": {"relaxation_and_ground_state": ["The learned potential PET-MAD, first guess at the structure, which DFT may not use (20 atoms): 9 s on 4 vCPUs (Intel Xeon).", "Our DFT code, r²SCAN single point, 19 runs (20 atoms): from 13 s (32 k-points, spin-polarised) to 52 s (100 k-points, spin-polarised, light settings) on 4 vCPUs, summing to 15 min.", "Our DFT code, r²SCAN single point, 5 runs (20 atoms): from 19 s to 36 s (both of those: 100 k-points, spin-polarised, light settings) on 16 vCPUs (Intel Xeon), summing to 2.3 min.", "Our DFT code, r²SCAN relaxation, 2 runs (20 atoms, 4 steps): 9 s (128 k-points) and 38 s (864 k-points) on 16 vCPUs (AMD EPYC).", "Our DFT code, r²SCAN single point with band energies (20 atoms, 144 k-points, bands at 96 k-points): 19 s on 16 vCPUs (Intel Xeon).", "Our DFT code, r²SCAN single point with density of states (20 atoms, 98 k-points, 784-point k-mesh for the density of states): 22 s on 16 vCPUs (AMD EPYC).", "Our DFT code, r²SCAN+SOC single point with density of states (20 atoms, 98 k-points, 784-point k-mesh for the density of states): 42 s on 16 vCPUs (AMD EPYC).", "Together these used 2.2 vCPU-hours."]}}